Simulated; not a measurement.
{"series": "W in place of Sc at the interfaces of Al3Sc (L12)", "what_changes": "the other material or the faces that meet", "about": "These values are gathered from the members' own records, and the series may have further members that aren't given here. A pair of members is compared in the methods that have both. The methods disagree on it if two put it in opposite orders, each by more than any stated margin, and it's otherwise too close to tell if one is within that margin. Signs are counted likewise. A percentage is null where the mean size is within the margin. Agreement between methods doesn't show that they're right.", "quantities": [{"quantity": "segregation energy, in eV: the guest's lowest form at the interface less its lowest in the bulk, so negative where it's bound", "methods_and_checks": [{"for": ["coincidence interface of Al3Sc(111) with two sheets of graphene"], "about": "r²SCAN+rVV10 relaxations, from a learned potential's search, with the other methods as single points on those structures, scaled to their own lattices. They're at 0 K, with one guest in a small periodic cell. A guest is kept to its named sort of site, in the bulk too, though it may prefer another. In our tests on 6 cases at interfaces, twice the area moved the lowest segregation energy by 0.04 eV on average (8% of the mean size, and at most 0.11 eV), and the change in the work of separation by 0.07 eV on average (8% of the mean size, and at most 0.18 eV). Harder searches on other potentials found a form over 0.05 eV lower, in the bulk or at the interface, in none of 20 random cases, and on the faces in 4 of 20. None of those tests had a compound wire or SiO2. Too few measurements could be compared to pass or fail our segregation energies at interfaces. Against the only one, a loosely measured enthalpy at Al's interface with Al₂O₃, r²SCAN bound the guest too weakly, by 57% of the measured size."}, {"for": ["coincidence interface of Al3Sc(111) with Ti(0001)", "coincidence interface of Al3Sc(111) with Ru(0001)", "coincidence interface of Al3Sc(111) with N-terminated TiN(111)", "coincidence interface of Al3Sc(111) with N-terminated WC-type TaN(0001)", "coincidence interface of Al3Sc(111) with O-terminated α-quartz SiO2(0001)"], "about": "r²SCAN relaxations, from a learned potential's search, with the other methods as single points on those structures, scaled to their own lattices. They're at 0 K, with one guest in a small periodic cell. A guest is kept to its named sort of site, in the bulk too, though it may prefer another. In our tests on 6 cases at interfaces, twice the area moved the lowest segregation energy by 0.04 eV on average (8% of the mean size, and at most 0.11 eV), and the change in the work of separation by 0.07 eV on average (8% of the mean size, and at most 0.18 eV). Harder searches on other potentials found a form over 0.05 eV lower, in the bulk or at the interface, in none of 20 random cases, and on the faces in 4 of 20. None of those tests had a compound wire or SiO2. Too few measurements could be compared to pass or fail our segregation energies at interfaces. Against the only one, a loosely measured enthalpy at Al's interface with Al₂O₃, r²SCAN bound the guest too weakly, by 57% of the measured size."}], "members": [{"member": "coincidence interface of Al3Sc(111) with two sheets of graphene", "r²SCAN+rVV10": -1.11, "rev-vdW-DF2": -1.06, "RPBE+D4": -0.85}, {"member": "coincidence interface of Al3Sc(111) with Ti(0001)", "r²SCAN": -1.19, "PBEsol": -1.11, "RPBE": -1.1}, {"member": "coincidence interface of Al3Sc(111) with Ru(0001)", "r²SCAN": -1.27, "PBEsol": -1.23, "RPBE": -1.18}, {"member": "coincidence interface of Al3Sc(111) with N-terminated TiN(111)", "r²SCAN": -0.37, "PBEsol": -0.35, "RPBE": -0.31}, {"member": "coincidence interface of Al3Sc(111) with N-terminated WC-type TaN(0001)", "r²SCAN": -0.43, "PBEsol": -0.42, "RPBE": -0.37}, {"member": "coincidence interface of Al3Sc(111) with O-terminated α-quartz SiO2(0001)", "r²SCAN": -0.63, "PBEsol": -0.62, "RPBE": -0.57}], "agreement": {"margin": 0.05, "all methods": {"on_each_member's_sign": {"agree": 6, "disagree": 0}, "on_each_pair's_order": {"agree": 10, "disagree": 0}}, "PBEsol against r²SCAN": {"on_each_member's_sign": {"agree": 5, "disagree": 0}, "on_each_pair's_order": {"agree": 10, "disagree": 0}, "mean_difference": 0.032, "mean_absolute_difference_as_percent_of_the_mean_size": 4.1, "mean_absolute_difference_in_changes_between_members_as_percent_of_their_mean_size": 6.6}, "RPBE against r²SCAN": {"on_each_member's_sign": {"agree": 5, "disagree": 0}, "on_each_pair's_order": {"agree": 10, "disagree": 0}, "mean_difference": 0.072, "mean_absolute_difference_as_percent_of_the_mean_size": 9.3, "mean_absolute_difference_in_changes_between_members_as_percent_of_their_mean_size": 3.5}}}, {"quantity": "change in the ideal work of separation, in eV for each guest, when the interface is parted into two free faces, with the guest on the face of the wire", "methods_and_checks": [{"for": ["coincidence interface of Al3Sc(111) with two sheets of graphene"], "about": "r²SCAN+rVV10 relaxations, from a learned potential's search, with the other methods as single points on those structures, scaled to their own lattices. They're at 0 K, with one guest in a small periodic cell. A guest is kept to its named sort of site, in the bulk too, though it may prefer another. In our tests on 6 cases at interfaces, twice the area moved the lowest segregation energy by 0.04 eV on average (8% of the mean size, and at most 0.11 eV), and the change in the work of separation by 0.07 eV on average (8% of the mean size, and at most 0.18 eV). Harder searches on other potentials found a form over 0.05 eV lower, in the bulk or at the interface, in none of 20 random cases, and on the faces in 4 of 20. None of those tests had a compound wire or SiO2. This sort missed its lab check, of the sign of a guest's effect on adhesion. With the guest in the lowest form that counted on either face, r²SCAN (in some cases r²SCAN+rVV10) had the right sign in 12 of 13 cases where it lowers a measured adhesion, and in 6 of 11 where it raises one (3 of 11 before we found values on oxides' faces unsound, and stopped counting them). With the guest kept on the wire's face those were 9 of 13 and 9 of 11. Most of the measurements are loose, and a bare face can be far more reactive than a real one."}, {"for": ["coincidence interface of Al3Sc(111) with Ti(0001)", "coincidence interface of Al3Sc(111) with Ru(0001)", "coincidence interface of Al3Sc(111) with N-terminated TiN(111)", "coincidence interface of Al3Sc(111) with N-terminated WC-type TaN(0001)", "coincidence interface of Al3Sc(111) with O-terminated α-quartz SiO2(0001)"], "about": "r²SCAN relaxations, from a learned potential's search, with the other methods as single points on those structures, scaled to their own lattices. They're at 0 K, with one guest in a small periodic cell. A guest is kept to its named sort of site, in the bulk too, though it may prefer another. In our tests on 6 cases at interfaces, twice the area moved the lowest segregation energy by 0.04 eV on average (8% of the mean size, and at most 0.11 eV), and the change in the work of separation by 0.07 eV on average (8% of the mean size, and at most 0.18 eV). Harder searches on other potentials found a form over 0.05 eV lower, in the bulk or at the interface, in none of 20 random cases, and on the faces in 4 of 20. None of those tests had a compound wire or SiO2. This sort missed its lab check, of the sign of a guest's effect on adhesion. With the guest in the lowest form that counted on either face, r²SCAN (in some cases r²SCAN+rVV10) had the right sign in 12 of 13 cases where it lowers a measured adhesion, and in 6 of 11 where it raises one (3 of 11 before we found values on oxides' faces unsound, and stopped counting them). With the guest kept on the wire's face those were 9 of 13 and 9 of 11. Most of the measurements are loose, and a bare face can be far more reactive than a real one."}], "members": [{"member": "coincidence interface of Al3Sc(111) with two sheets of graphene", "r²SCAN+rVV10": 0.02, "rev-vdW-DF2": 0.01, "RPBE+D4": 0.07}, {"member": "coincidence interface of Al3Sc(111) with Ti(0001)", "note": "In r²SCAN, PBEsol and RPBE, on the faces, the cell without the guest is magnetic, and the guest can change its moments. The clean Al3Sc parts more easily within itself, so this isn't where the joint would break, and its own atoms may also gain by staying on the other face.", "r²SCAN": 0.07, "PBEsol": 0.07, "RPBE": 0.16}, {"member": "coincidence interface of Al3Sc(111) with Ru(0001)", "note": "The clean Al3Sc parts more easily within itself, so this isn't where the joint would break, and its own atoms may also gain by staying on the other face.", "r²SCAN": 0.12, "PBEsol": 0.17, "RPBE": 0.22}, {"member": "coincidence interface of Al3Sc(111) with N-terminated TiN(111)", "note": "The clean Al3Sc parts more easily within itself, so this isn't where the joint would break, and its own atoms may also gain by staying on the other face.", "r²SCAN": -0.81, "PBEsol": -0.74, "RPBE": -0.68}, {"member": "coincidence interface of Al3Sc(111) with N-terminated WC-type TaN(0001)", "note": "The clean Al3Sc parts more easily within itself, so this isn't where the joint would break, and its own atoms may also gain by staying on the other face. So its faces are metastable, and the value of a guest that disturbs them is unsure by up to about 1.4 eV.", "r²SCAN": -0.76, "PBEsol": -0.68, "RPBE": -0.62}, {"member": "coincidence interface of Al3Sc(111) with O-terminated α-quartz SiO2(0001)", "note": "In r²SCAN, PBEsol and RPBE, on the faces, the cell without the guest is magnetic, and the guest can change its moments. The clean Al3Sc parts more easily within itself, so this isn't where the joint would break, and its own atoms may also gain by staying on the other face. So its faces are metastable, and the value of a guest that disturbs them is unsure by up to about 3.8 eV. The bare oxygen-rich face is far more reactive than a real one, and the lowest way of pairing its oxygens wasn't searched for.", "r²SCAN": 0.1, "PBEsol": 0.14, "RPBE": 0.08}], "agreement": {"margin": 0.05, "all methods": {"on_each_member's_sign": {"agree": 5, "disagree": 0, "too_close_to_tell": 1}, "on_each_pair's_order": {"agree": 6, "disagree": 1, "too_close_to_tell": 3}}, "PBEsol against r²SCAN": {"on_each_member's_sign": {"agree": 5, "disagree": 0}, "on_each_pair's_order": {"agree": 6, "disagree": 0, "too_close_to_tell": 4}, "mean_difference": 0.048, "mean_absolute_difference_as_percent_of_the_mean_size": 12.9, "mean_absolute_difference_in_changes_between_members_as_percent_of_their_mean_size": 7.0}, "RPBE against r²SCAN": {"on_each_member's_sign": {"agree": 5, "disagree": 0}, "on_each_pair's_order": {"agree": 6, "disagree": 0, "too_close_to_tell": 4}, "mean_difference": 0.088, "mean_absolute_difference_as_percent_of_the_mean_size": 25.8, "mean_absolute_difference_in_changes_between_members_as_percent_of_their_mean_size": 13.2}}}, {"quantity": "change in the ideal work of separation, in eV for each guest, when the interface is parted into two free faces, with the guest on the face of the other material", "methods_and_checks": ["r²SCAN relaxations, from a learned potential's search, with the other methods as single points on those structures, scaled to their own lattices. They're at 0 K, with one guest in a small periodic cell. A guest is kept to its named sort of site, in the bulk too, though it may prefer another. In our tests on 6 cases at interfaces, twice the area moved the lowest segregation energy by 0.04 eV on average (8% of the mean size, and at most 0.11 eV), and the change in the work of separation by 0.07 eV on average (8% of the mean size, and at most 0.18 eV). Harder searches on other potentials found a form over 0.05 eV lower, in the bulk or at the interface, in none of 20 random cases, and on the faces in 4 of 20. None of those tests had a compound wire or SiO2. This sort missed its lab check, of the sign of a guest's effect on adhesion. With the guest in the lowest form that counted on either face, r²SCAN (in some cases r²SCAN+rVV10) had the right sign in 12 of 13 cases where it lowers a measured adhesion, and in 6 of 11 where it raises one (3 of 11 before we found values on oxides' faces unsound, and stopped counting them). With the guest kept on the wire's face those were 9 of 13 and 9 of 11. Most of the measurements are loose, and a bare face can be far more reactive than a real one."], "members": [{"member": "coincidence interface of Al3Sc(111) with Ti(0001)", "note": "In r²SCAN, PBEsol and RPBE, on the faces, the cell without the guest is magnetic, and the guest can change its moments. The clean Al3Sc parts more easily within itself, so this isn't where the joint would break, and its own atoms may also gain by staying on the other face.", "r²SCAN": 4.25, "PBEsol": 3.83, "RPBE": 3.69}, {"member": "coincidence interface of Al3Sc(111) with Ru(0001)", "note": "The clean Al3Sc parts more easily within itself, so this isn't where the joint would break, and its own atoms may also gain by staying on the other face.", "r²SCAN": 3.08, "PBEsol": 3.0, "RPBE": 2.84}], "agreement": {"margin": 0.05, "all methods": {"on_each_member's_sign": {"agree": 2, "disagree": 0}, "on_each_pair's_order": {"agree": 1, "disagree": 0}}, "PBEsol against r²SCAN": {"on_each_member's_sign": {"agree": 2, "disagree": 0}, "on_each_pair's_order": {"agree": 1, "disagree": 0}, "mean_difference": -0.25, "mean_absolute_difference_as_percent_of_the_mean_size": 6.8, "mean_absolute_difference_in_changes_between_members_as_percent_of_their_mean_size": 29.1}, "RPBE against r²SCAN": {"on_each_member's_sign": {"agree": 2, "disagree": 0}, "on_each_pair's_order": {"agree": 1, "disagree": 0}, "mean_difference": -0.4, "mean_absolute_difference_as_percent_of_the_mean_size": 10.9, "mean_absolute_difference_in_changes_between_members_as_percent_of_their_mean_size": 27.4}}}]}